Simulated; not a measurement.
{"material": "Hf0.5Zr0.5O2 with Ba on 6.25% of the cation sites and W on 6.25% of the cation sites, stress-free", "series": ["Hf0.5Zr0.5O2 with 2 X on cation sites and 2 W on cation sites, in a cell of 32 formula units, stress-free: the element X changes", "Hf0.5Zr0.5O2 with n Ba on cation sites and n W on cation sites, in a cell of 32 formula units, stress-free: the number n changes", "Fluorite oxides with 2 Ba on cation sites and 2 W on cation sites, in a cell of 32 formula units, stress-free: the host changes"], "method": "Plane-wave PAW DFT in our DFT code, with static nuclei, in a neutral periodic cell of 32 formula units, Hf14Zr14Ba2W2O64. Structures were searched with the learned potential PET-MAD, which also proposed the steps, and relaxed on r²SCAN+rVV10's forces at the k-point (¼, ¼, ¼). Values in r²SCAN, PBEsol and LDA are each relaxed again in that functional, on its own lattice, and HSE06's are single points on the r²SCAN+rVV10 structures. Energies, gaps and charges are taken on four k-points that include Γ, after a search for lower electronic states, which also tries spin in the main method, and in the others if the gap is narrow. A gap is between the last filled and the first empty level there, a defect's included. The smooth cutoff is centred at 570 eV, or 510 eV in HSE06. The cell's edges are free and its angles held. The polar phase's long axis is a, its polar and spacer layers alternate along b, and its polar axis is c. Space groups are those of the pure oxides. The starting state was tested for a plateau by relaxing its atoms further, towards 0.001 eV/Å, and then its cell if they moved, and any fall of over 0.5 meV per formula unit was kept. The reversed states and any minimum on a route weren't tested so. The cations are in one fixed quasi-random arrangement. Coordinations are Hoppe's effective ones, with their weighted bond lengths. The dopants' and vacancies' sites aren't searched again in the reversed state, so it can differ in energy. Uniform reversal is a climbing elastic band on which the rows of anions along c are held in step, as is the ions' net shift along a and b. The atoms are otherwise free. A barrier is its top over the starting state. That top wasn't tested for a second unstable direction, so a lower way may lie beside it. The polarisation is half the charge that a reversal moves along c, by Berry phases. Those phases, and the images' and the reversed state's energies, are at (¼, ¼, ¼). The steepest slope is the field along c at which the band's own path would run downhill throughout. Nothing is relaxed in a field, so it only estimates the intrinsic coercive field. Real films switch by nuclei and moving walls, at lower fields. The free path holds no atoms, and its barrier depends on the cell's size. It was searched with PET-MAD, on which its way between the saddles rests. The other methods have only the saddle that is highest in the main one.", "known_errors": ["The checks against measurements give mean differences, for r²SCAN+rVV10 unless another method is named. Our marks were set beforehand. A value's is in brackets, and changes between compositions or stresses have to be within 50% of their size, with 80% going the right way.", "The polarisation by the tetragonal route, against spontaneous ones inferred from Y-doped HfO2 films: 12% off on 3 values (mark 20%). This met our marks.", "That polarisation, against √3 times the remanent one of (111) HfO2 films with Ce, Y or Zr: 2.1 times as large on 5 values (mark 20%); the changes are 46% off; 2 of 2 go the right way. This missed our marks. A remanent value counts only the part of a film that is polar and switches.", "The steepest slope of a uniform reversal's energy against its polarisation, on the route where it's least, against the coercive fields along c of (111) HfO2 films with Ce, Y or Zr: 7.7 times as large on 5 values (mark 50%). This missed our marks. Films switch by nuclei and moving walls.", "Barriers have no measured values. Other dopants weren't checked, nor the effects of vacancies or strain.", "VASP's r²SCAN+rVV10 differs by 4% on 22 barriers (of 74 meV per formula unit on average).", "In undoped crystals, on 24 barriers (of 106 meV per formula unit on average), the differences from the RPA are 5% for r²SCAN+rVV10, 7% for r²SCAN, 5% for PBEsol, 9% for LDA and 12% for HSE06.", "The free path is searched twice, the second time harder, and the lower sound one is kept. ", "Our DFT code warns that the Berry phases' mesh is coarse, but 2×2×4 k-points changed 15 polarisations by 0.3% at most.", "Another quasi-random arrangement of the dopants changed 48 uniform barriers by 11% on average, and 37 meV per formula unit at most."], "doubts": ["Some of these results are doubtful; see the notes after them."], "starting_state": {"r²SCAN+rVV10": {"a_b_c_A": [5.313, 5.098, 5.124], "volume_per_cation_site_A3": 34.7, "by_element": {"Ba": {"coordination": 7.0, "bond_A": 2.513, "bader_charge_e": 1.55}, "Hf": {"coordination": 6.3, "bond_A": 2.122, "bader_charge_e": 2.72}, "Zr": {"coordination": 6.5, "bond_A": 2.145, "bader_charge_e": 2.69}, "W": {"coordination": 5.7, "bond_A": 1.932, "bader_charge_e": 3.12}, "O": {"coordination": 3.1, "bond_A": 2.114, "bader_charge_e": -1.33}}, "mean_anion_shifts_from_fluorite_A": {"tetragonal_along_a": 0.363, "polar_along_c": 0.251, "antipolar_along_c": 0.25}}, "gap_eV": {"r²SCAN+rVV10": 2.84, "HSE06": 3.88}}, "uniform_reversal": {"by the tetragonal structure": {"motion": "The threefold oxygens go back through their fluorite sites, and the same layers end polar.", "barrier_meV_per_formula_unit": {"r²SCAN+rVV10": 12.2, "r²SCAN": 5.7, "PBEsol": 14.5, "LDA": 18.3, "HSE06": 9.5}, "polarisation_uC_per_cm2": {"r²SCAN+rVV10": 42.8, "r²SCAN": 36.1, "PBEsol": 45.9, "LDA": 51.2}, "steepest_slope_as_a_field_there_and_back_MV_per_cm": {"r²SCAN+rVV10": [10.3, 12.0], "r²SCAN": [8.6, 20.6], "PBEsol": [10.1, 11.9], "LDA": [10.0, 12.0]}, "reversed_state's_energy_meV_per_formula_unit": {"r²SCAN+rVV10": -17.4, "r²SCAN": -21.8, "PBEsol": -15.2, "LDA": -15.9}, "r²SCAN+rVV10": {"tetragonal_minimum": "a distorted one, in which only 50% of the Hf and Zr that could have eight bonds keep them", "anions'_mean_travel_against_the_cations_A": 0.477, "effective_charge_of_an_anion_over_that_travel_e": -1.95, "images": {"charge_switched_uC_per_cm2": [0.0, 7.3, 14.3, 20.7, 33.6, 41.1, 45.9, 51.8, 58.7, 63.8, 73.0, 79.7, 85.6], "energy_meV_per_formula_unit": [0.0, 4.4, 10.3, 12.2, 5.8, -9.7, -18.8, -11.2, 3.5, 8.5, 0.6, -12.0, -17.4], "largest_force_left_eV_per_A": 0.05}}, "top": {"r²SCAN+rVV10": {"a_b_c_A": [5.315, 5.127, 5.119], "volume_per_cation_site_A3": 34.88, "by_element": {"Ba": {"coordination": 7.6, "bond_A": 2.546, "bader_charge_e": 1.55}, "Hf": {"coordination": 6.0, "bond_A": 2.11, "bader_charge_e": 2.72}, "Zr": {"coordination": 6.4, "bond_A": 2.143, "bader_charge_e": 2.69}, "W": {"coordination": 4.7, "bond_A": 1.869, "bader_charge_e": 3.11}, "O": {"coordination": 2.9, "bond_A": 2.101, "bader_charge_e": -1.33}}, "mean_anion_shifts_from_fluorite_A": {"tetragonal_along_a": 0.334, "polar_along_c": 0.133, "antipolar_along_c": 0.134}}, "gap_eV": {"r²SCAN+rVV10": 3.03, "HSE06": 4.09}}}, "with the layers changing roles": {"motion": "The spacer layers turn polar as the polar ones turn into spacers. Halfway is the Pbcn structure, or the tetragonal one where the antipolar shift vanishes.", "barrier_meV_per_formula_unit": {"r²SCAN+rVV10": 20.7, "r²SCAN": 16.3, "PBEsol": 21.0, "LDA": 24.4, "HSE06": 17.6}, "polarisation_uC_per_cm2": {"r²SCAN+rVV10": 48.7, "r²SCAN": 44.8, "PBEsol": 51.2, "LDA": 54.2}, "steepest_slope_as_a_field_there_and_back_MV_per_cm": {"r²SCAN+rVV10": [5.9, 8.5], "r²SCAN": [4.5, 6.7], "PBEsol": [5.1, 8.6], "LDA": [7.3, 10.4]}, "reversed_state's_energy_meV_per_formula_unit": {"r²SCAN+rVV10": -10.5, "r²SCAN": -7.5, "PBEsol": -9.5, "LDA": -8.8}, "antipolar_shift_near_halfway_A": {"r²SCAN+rVV10": 0.02, "r²SCAN": 0.04, "PBEsol": 0.04, "LDA": 0.02}, "r²SCAN+rVV10": {"anions'_mean_travel_against_the_cations_A": 0.536, "effective_charge_of_an_anion_over_that_travel_e": -1.97, "images": {"charge_switched_uC_per_cm2": [0.0, 5.3, 11.0, 17.1, 23.3, 28.2, 28.7, 30.8, 31.8, 37.5, 41.3, 50.1, 57.3, 68.6, 70.9, 74.8, 80.7, 86.8, 92.2, 97.3], "energy_meV_per_formula_unit": [0.0, 2.9, 8.7, 13.6, 14.5, 14.5, 14.6, 14.8, 14.9, 10.1, 3.7, 6.3, 15.2, 20.4, 20.2, 18.6, 13.1, 3.1, -6.4, -10.5], "largest_force_left_eV_per_A": 0.08}}, "top": {"r²SCAN+rVV10": {"a_b_c_A": [5.306, 5.128, 5.114], "volume_per_cation_site_A3": 34.79, "by_element": {"Ba": {"coordination": 7.7, "bond_A": 2.547, "bader_charge_e": 1.55}, "Hf": {"coordination": 6.1, "bond_A": 2.117, "bader_charge_e": 2.73}, "Zr": {"coordination": 6.2, "bond_A": 2.133, "bader_charge_e": 2.69}, "W": {"coordination": 5.2, "bond_A": 1.903, "bader_charge_e": 3.12}, "O": {"coordination": 2.9, "bond_A": 2.105, "bader_charge_e": -1.33}}, "mean_anion_shifts_from_fluorite_A": {"tetragonal_along_a": 0.32, "polar_along_c": -0.121, "antipolar_along_c": 0.119}}, "gap_eV": {"r²SCAN+rVV10": 3.04, "HSE06": 4.1}}}, "across the cation planes": {"motion": "The threefold oxygens go on through a plane of cations, by the Pbcm structure. That moves charge the opposite way to the other two routes.", "barrier_meV_per_formula_unit": {"r²SCAN+rVV10": 116.8, "r²SCAN": 129.8, "PBEsol": 115.6, "LDA": 116.2, "HSE06": 148.2}, "polarisation_uC_per_cm2": {"r²SCAN+rVV10": 79.1, "r²SCAN": 81.7, "PBEsol": 77.5, "LDA": 73.2}, "steepest_slope_as_a_field_there_and_back_MV_per_cm": {"r²SCAN+rVV10": [14.9, 11.7], "r²SCAN": [16.2, 12.2], "PBEsol": [14.8, 12.5], "LDA": [14.7, 14.0]}, "reversed_state's_energy_meV_per_formula_unit": {"r²SCAN+rVV10": 0.1, "r²SCAN": -1.1, "PBEsol": 1.1, "LDA": 1.1}, "r²SCAN+rVV10": {"anions'_mean_travel_against_the_cations_A": 0.849, "effective_charge_of_an_anion_over_that_travel_e": -2.02, "images": {"charge_switched_uC_per_cm2": [0.0, 8.1, 16.5, 26.3, 38.5, 51.6, 65.9, 79.1, 95.9, 109.2, 120.9, 130.6, 139.9, 149.3, 158.1], "energy_meV_per_formula_unit": [0.0, 5.6, 25.0, 56.6, 87.3, 105.0, 113.8, 116.7, 107.5, 84.4, 60.0, 35.8, 16.8, 5.7, 0.1], "largest_force_left_eV_per_A": 0.07}}, "top": {"r²SCAN+rVV10": {"a_b_c_A": [5.293, 5.007, 5.106], "volume_per_cation_site_A3": 33.83, "by_element": {"Ba": {"coordination": 7.0, "bond_A": 2.536, "bader_charge_e": 1.53}, "Hf": {"coordination": 6.3, "bond_A": 2.125, "bader_charge_e": 2.71}, "Zr": {"coordination": 6.1, "bond_A": 2.137, "bader_charge_e": 2.67}, "W": {"coordination": 5.7, "bond_A": 1.918, "bader_charge_e": 3.11}, "O": {"coordination": 2.9, "bond_A": 2.102, "bader_charge_e": -1.32}}, "mean_anion_shifts_from_fluorite_A": {"tetragonal_along_a": 0.358, "polar_along_c": 0.668, "antipolar_along_c": 0.668}}, "gap_eV": {"r²SCAN+rVV10": 2.63, "HSE06": 3.64}}}}, "easiest_uniform_route": {"r²SCAN+rVV10": "by the tetragonal structure", "r²SCAN": "by the tetragonal structure", "PBEsol": "by the tetragonal structure", "LDA": "by the tetragonal structure", "HSE06": "by the tetragonal structure"}, "lowest_free_path_found": {"search": "PET-MAD relaxed 14 paths, towards 3 reversed states. The one that was kept, by its r²SCAN+rVV10 top, began as the route with the layers changing roles, taken as a moving front. It has 2 high summits in PET-MAD, of which r²SCAN+rVV10 refined 1.", "barrier_meV_per_formula_unit": {"r²SCAN+rVV10": 3.1, "PBEsol": 5.8, "LDA": 9.8, "HSE06": 1.0}, "PET-MAD": {"deepest_well_on_the_way_under_both_polar_states_meV_per_formula_unit": 8}, "r²SCAN+rVV10": {"barrier_eV_per_cell": 0.1, "barrier_over_the_lowest_uniform_one": 0.25, "rows_of_oxygen_at_the_top": {"under a fifth of the way": 13, "on their way": 3, "over four fifths of the way": 0}}, "top": {"r²SCAN+rVV10": {"a_b_c_A": [5.317, 5.106, 5.131], "volume_per_cation_site_A3": 34.83, "by_element": {"Ba": {"coordination": 7.4, "bond_A": 2.535, "bader_charge_e": 1.55}, "Hf": {"coordination": 6.2, "bond_A": 2.115, "bader_charge_e": 2.72}, "Zr": {"coordination": 6.5, "bond_A": 2.146, "bader_charge_e": 2.69}, "W": {"coordination": 5.1, "bond_A": 1.898, "bader_charge_e": 3.11}, "O": {"coordination": 3.0, "bond_A": 2.109, "bader_charge_e": -1.33}}, "mean_anion_shifts_from_fluorite_A": {"tetragonal_along_a": 0.351, "polar_along_c": 0.197, "antipolar_along_c": 0.192}}, "gap_eV": {"r²SCAN+rVV10": 2.99, "HSE06": 4.05}}}, "changes": {"from": "Hf0.5Zr0.5O2, stress-free", "the barrier to uniform reversal by the tetragonal structure, in meV per formula unit": {"r²SCAN+rVV10": -50.0, "r²SCAN": -55.4, "PBEsol": -44.7, "LDA": -38.6, "HSE06": -49.9, "methods_agree_on_the_sign": "yes"}, "the barrier to uniform reversal with the layers changing roles, in meV per formula unit": "Not compared, as the two cases' bands pass by different structures halfway.", "the barrier to uniform reversal across the cation planes, in meV per formula unit": {"r²SCAN+rVV10": -31.4, "r²SCAN": -32.0, "PBEsol": -36.8, "LDA": -32.1, "HSE06": -33.3, "methods_agree_on_the_sign": "yes"}, "the barrier on the lowest free path found, in meV per formula unit": {"r²SCAN+rVV10": -53.7, "PBEsol": -50.5, "LDA": -46.1, "methods_agree_on_the_sign": "yes among these, but there is no value in r²SCAN", "note": "The two paths lead to different reversed states, by different routes, which the methods can rank differently."}, "the polarisation that reverses by the tetragonal structure, in μC/cm²": {"r²SCAN+rVV10": -11.0, "r²SCAN": -15.9, "PBEsol": -8.6, "LDA": -5.5, "methods_agree_on_the_sign": "yes"}, "the polarisation that reverses across the cation planes, in μC/cm²": {"r²SCAN+rVV10": 11.8, "r²SCAN": 13.2, "PBEsol": 10.5, "LDA": 6.5, "methods_agree_on_the_sign": "yes"}}, "r²SCAN+rVV10_structure_at_the_top_by_the_tetragonal_structure": {"cell_A": [[10.631, 0.0, 0.0], [0.0, 10.254, 0.0], [0.0, 0.0, 10.239]], "fractional_positions": {"Ba": "0.0063 0.0031 0.0120; 0.5038 0.4920 0.5005", "Hf": "0.0057 0.0007 0.5127; 0.9934 0.2455 0.7528; 0.0024 0.4998 0.5126; 0.9949 0.7465 0.2642; 0.2654 0.2298 0.5060; 0.2588 0.7498 0.5027; 0.5138 0.2512 0.2560; 0.4863 0.2463 0.7626; 0.5080 0.5144 0.0037; 0.5060 0.7519 0.2485; 0.7475 0.9993 0.7643; 0.7588 0.2535 0.9999; 0.7619 0.2372 0.5130; 0.7668 0.7581 0.0095", "Zr": "0.9912 0.2435 0.2660; 0.9954 0.5037 0.0076; 0.9891 0.7462 0.7554; 0.2417 0.0059 0.2563; 0.2426 0.0077 0.7533; 0.2609 0.2465 0.0014; 0.2323 0.5024 0.7631; 0.2626 0.7522 0.0142; 0.5089 0.0137 0.0132; 0.5069 0.9940 0.5063; 0.7400 0.0134 0.2587; 0.7422 0.5107 0.2489; 0.7472 0.4984 0.7569; 0.7615 0.7412 0.5016", "W": "0.2188 0.4976 0.2623; 0.4878 0.7452 0.7589", "O": "0.1548 0.1555 0.1521; 0.1068 0.1335 0.3920; 0.1432 0.1306 0.6329; 0.1284 0.1638 0.8754; 0.0686 0.4079 0.1812; 0.1706 0.3947 0.4073; 0.0855 0.3928 0.6614; 0.1654 0.4082 0.9269; 0.1587 0.6193 0.1399; 0.0999 0.6280 0.3864; 0.1515 0.6340 0.6326; 0.0943 0.6410 0.8912; 0.1207 0.8601 0.1731; 0.1668 0.8927 0.4187; 0.0807 0.8943 0.6658; 0.1872 0.8845 0.8965; 0.3990 0.1481 0.1338; 0.3526 0.0727 0.4004; 0.3980 0.1240 0.6321; 0.3629 0.1062 0.8875; 0.3153 0.4005 0.1583; 0.3981 0.3110 0.3912; 0.3317 0.3611 0.6602; 0.4156 0.3571 0.9156; 0.4136 0.6523 0.1096; 0.3311 0.6084 0.3483; 0.3960 0.6469 0.6440; 0.3527 0.6163 0.8775; 0.3560 0.8943 0.1356; 0.4245 0.8270 0.4128; 0.3374 0.8734 0.6449; 0.4287 0.8487 0.8937; 0.6419 0.1426 0.1246; 0.6018 0.1216 0.3760; 0.6514 0.1077 0.6226; 0.6054 0.1441 0.8800; 0.5663 0.4171 0.1703; 0.6800 0.3603 0.3815; 0.6085 0.3661 0.6832; 0.6666 0.4129 0.9282; 0.6518 0.6378 0.1150; 0.6275 0.6492 0.3611; 0.6555 0.6386 0.6423; 0.5914 0.6503 0.8714; 0.5927 0.9025 0.1681; 0.6684 0.8956 0.4208; 0.5752 0.8763 0.6806; 0.6660 0.9102 0.9284; 0.8716 0.1420 0.1529; 0.8581 0.1042 0.3965; 0.8997 0.1182 0.6362; 0.8484 0.1337 0.8715; 0.8362 0.3840 0.1320; 0.9248 0.3480 0.4140; 0.8445 0.3659 0.6428; 0.9133 0.3656 0.8914; 0.9017 0.6317 0.1354; 0.8600 0.6000 0.3889; 0.8992 0.6157 0.6372; 0.8466 0.6120 0.8933; 0.8425 0.8659 0.1627; 0.9226 0.8489 0.4117; 0.8303 0.8682 0.6421; 0.8864 0.8548 0.8777"}}, "notes_on_the_results": {"doubts": ["In r²SCAN the band with the layers changing roles turns sharply at its highest image, which thus wasn't climbing when the band ended. So that barrier is only that image's height, and may be no saddle's.", "In r²SCAN no saddle was found near the free path's top, so it has no value there.", "On the free path HSE06 has only a point at the r²SCAN+rVV10 top, and is much lower there. Its own top may lie elsewhere on that path and be higher."]}, "run_times": ["tighter r²SCAN+rVV10 relaxations of the phases in our DFT code, 14 runs (96 atoms): 67 to 107 s each on 8 vCPUs (AMD EPYC 9755).", "one route's r²SCAN+rVV10 relaxations and elastic bands in our DFT code, with starts and steps from PET-MAD, 4 runs (96 atoms): 834 to 3,065 s each on 8 vCPUs (AMD EPYC 9755).", "a search for paths with PET-MAD, and its r²SCAN+rVV10 saddles in our DFT code, 2 runs (96 atoms): 1,221 to 1,958 s each on 16 vCPUs (Intel Xeon 6975P-C).", "r²SCAN+rVV10 single points in our DFT code, with a search for lower electronic states and Bader charges (96 atoms): 1,867 s on 8 vCPUs (AMD EPYC 9755).", "the phases, bands and saddle relaxed again in r²SCAN, in our DFT code, with steps from PET-MAD (96 atoms): 4,481 s on 8 vCPUs (AMD EPYC 9755).", "tighter r²SCAN relaxations of the phases in our DFT code (96 atoms): 324 s on 8 vCPUs (AMD EPYC 9755).", "r²SCAN single points in our DFT code, with a search for lower electronic states (96 atoms): 784 s on 8 vCPUs (AMD EPYC 9755).", "the phases, bands and saddle relaxed again in PBEsol, in our DFT code, with steps from PET-MAD (96 atoms): 3,113 s on 8 vCPUs (AMD EPYC 9755).", "tighter PBEsol relaxations of the phases in our DFT code (96 atoms): 355 s on 8 vCPUs (AMD EPYC 9755).", "PBEsol single points in our DFT code, with a search for lower electronic states (96 atoms): 285 s on 8 vCPUs (AMD EPYC 9755).", "the phases, bands and saddle relaxed again in LDA, in our DFT code, with steps from PET-MAD (96 atoms): 3,173 s on 8 vCPUs (AMD EPYC 9755).", "tighter LDA relaxations of the phases in our DFT code (96 atoms): 234 s on 8 vCPUs (AMD EPYC 9755).", "LDA single points in our DFT code, with a search for lower electronic states (96 atoms): 177 s on 8 vCPUs (AMD EPYC 9755).", "HSE06 single points in our DFT code, with a search for lower electronic states (96 atoms): 79 s on one H100.", "r²SCAN+rVV10 single points in our DFT code, with a search for lower electronic states and Berry phases (96 atoms): 3,774 s on 8 vCPUs (AMD EPYC 9755).", "r²SCAN single points in our DFT code, with a search for lower electronic states and Berry phases (96 atoms): 3,052 s on 8 vCPUs (AMD EPYC 9755).", "PBEsol single points in our DFT code, with a search for lower electronic states and Berry phases (96 atoms): 813 s on 8 vCPUs (AMD EPYC 9755).", "LDA single points in our DFT code, with a search for lower electronic states and Berry phases (96 atoms): 816 s on 8 vCPUs (AMD EPYC 9755).", "r²SCAN+rVV10 single points in our DFT code, with a search for lower electronic states, 2 runs (96 atoms): 364 to 518 s each on 8 vCPUs (AMD EPYC 9755, Intel Xeon Platinum 8124M)."]}